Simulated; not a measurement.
{"formula": "Pt3Ag5", "space_group": "C2/m", "property": "orbital make-up of the electronic states", "method": {"name": "r²SCAN, with Löwdin's projections of the states", "program": "our DFT code", "known_error": "In our tests on 61 crystals, our DFT code and VASP agreed within 0.05 eV on a centre and 1 point on a share nine times in ten, but another choice of orbitals often changes a share by 10 to 60% of itself, and typically moves a centre by 0.1 eV, or by 0.3 for an early metal's d and 0.7 for a metal's p."}, "notes": ["Our DFT code projects the states on free atoms' orbitals, made orthogonal by Löwdin's method, and our own script averages over energy, so counts and shares are approximate.", "A shell's centre is the mean energy of the middle 80% of its filled states, over all its element's atoms, and its marks are the means around their 10% and 90% points. Its count includes its share of the bonds, so a formally empty shell has one too.", "Energies are from the Fermi level, and states are counted down to −12 eV. A shell may have gaps between its marks, so its centre is a mean and needn't be a level. Weight in a distant band can pull a mark far out, and the centre too.", "Densities of states are of both spins, and are converged to about 5%, except beside narrow peaks and in dips. Those at the Fermi level are averaged over about 0.1 eV, so beside a steep edge they take in its tail.", "The rest of the states lies in shells that aren't named, such as most elements' outer s, or in no orbital, as between the atoms. Most metals' empty p shells aren't projected on, so their neighbours' counts and shares take in part of that weight.", "These states are calculated without spin–orbit coupling, which would split Pt 5d."], "caution": "The crystal's structure or ground state is in some doubt; see the notes after the results.", "values": {"filled_shells": {"Pt 5d": {"electrons_per_atom": 9.1, "centre_eV": -2.89, "lower_mark_eV": -5.6, "upper_mark_eV": -0.7}, "Ag 4d": {"electrons_per_atom": 9.9, "centre_eV": -4.65, "lower_mark_eV": -6.1, "upper_mark_eV": -3.0}}, "states_at_the_fermi_level_per_eV_per_atom": 0.56, "mean_states_per_eV_per_atom_in_ranges_from_the_fermi_level": {"−1.5 to 0 eV": 0.81, "−0.3 to 0 eV": 0.57, "0 to 0.3 eV": 0.46, "0 to 1.5 eV": 0.32}, "shares_at_the_fermi_level_percent": {"Pt 5d": 71, "Ag 4d": 6, "the rest": 24}, "states_at_the_fermi_level_per_eV_per_atom_of_its_element": {"Pt 5d": 1.05, "Ag 4d": 0.05}}, "structure": {"cell": {"a": 9.39, "b": 2.819, "c": 10.033, "beta": 99.69}, "sites": [["Pt", "2a", 0, 0, 0], ["Pt", "4i", 0.2592, 0, 0.8824], ["Ag", "2c", 0, 0, 0.5], ["Ag", "4i", 0.2454, 0, 0.3697], ["Ag", "4i", 0.4916, 0, 0.2456]], "relaxed_in": "r²SCAN", "starting_structure": "a calculated one from the Alexandria database"}, "ground_state": {"method": "r²SCAN", "program": "our DFT code", "energy_above_hull_meV_per_atom": 43, "magnetic_order": "none"}, "notes_on_the_results": {"notes": ["Within 1.5 eV of the Fermi level the density of states, per eV and atom and averaged over about 0.1 eV, is highest (1.17) at −1.35 eV. Within 1.5 eV of the Fermi level it is lowest (0.26) at +1.15 eV.", "The remaining notes are on the crystal's structure and ground state.", "Another structure of this formula, one from Alexandria in space group R-3m, lies 27 meV per atom below the crystal."]}, "run_times": {"this_property": ["Our DFT code, r²SCAN single point with density of states (8 atoms, 676 k-points, 4,032-point k-mesh for the density of states): 88 s on 16 vCPUs (Intel Xeon)."]}}